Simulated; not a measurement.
{"formula": "Fe10AlB3", "space_group": "Fm-3m", "property": "plasma frequency and Fermi velocity", "method": {"name": "r²SCAN", "program": "The DFT code and BoltzTraP2 26.3.1", "known_error": "In our tests on 28 metals, its plasma frequencies missed the measured ones by 13% in the median and were mostly too high, most of all in the magnets Fe and FeSn, at 1.7 and 2.6 times the measured."}, "notes": ["BoltzTraP2 interpolated the bands from 172 irreducible k-points. The sums over the Fermi surface are at 300 K, without spin–orbit coupling. The plasma frequency is Drude's, unscreened. All electrons are taken to have one mean free path λ, which isn't calculated. Correlations that make electrons heavier are left out.", "These are the figures of the magnetic order that is given, and can change much with that order.", "The remaining notes are on the crystal's structure and ground state.", "r²SCAN puts the magnetic metals Cr, Fe and Co too low in energy beside many of their compounds, so one that has been made can seem unstable, most of all where that element is among its competing phases.", "r²SCAN can give a metal moments that are too large, or that the real one lacks, and can choose the wrong order."], "values": {"plasma_frequency_eV": 2.59, "rms_fermi_velocity_1e5_m_per_s": 2.48, "resistivity_times_mean_free_path_1e-16_ohm_m2": 21.5, "spin_polarisation_of_current_percent": 53}, "structure": {"cell": {"a": 10.638}, "sites": [["Fe", "32f", 0.3852, 0.3852, 0.3852], ["Fe", "48h", 0, 0.1697, 0.1697], ["Al", "8c", 0.25, 0.25, 0.25], ["B", "24e", 0.2735, 0, 0]], "relaxed_in": "r²SCAN", "starting_structure": "a calculated one from the Alexandria database"}, "ground_state": {"method": "r²SCAN", "program": "dft", "energy_above_hull_meV_per_atom": 90, "magnetic_order": "ferromagnetic"}, "notes_on_the_results": {"notes": ["The mean plasma frequency is 2.26 eV for the majority spin and 1.25 eV for the minority spin, which add in squares. In these sums the two spins have 0.15 and 0.30 states per eV and atom, with root-mean-square velocities of 3.77 and 1.46 × 10⁵ m/s. With one relaxation time, the current's spin polarisation is 53%, in favour of the majority spin."]}, "run_times": {"this_property": ["r²SCAN single point with band energies, 10 runs (28 atoms, 7×7×7 k-mesh, spin-polarised): from 25 s (bands at 16 k-points) to 90 s (bands at 160 k-points) on 16 vCPUs, summing to 11 min.", "BoltzTraP2, band interpolation and Boltzmann transport, 4 runs (28 atoms): from 6 s (24 bands, 35 irreducible k-points) to 8 s (23 bands, 72 irreducible k-points) on 4 vCPUs (Intel Xeon), summing to 28 s.", "Together these used 3.0 vCPU-hours."]}}